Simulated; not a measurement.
{"formula": "KPu3Br8", "space_group": "Pm-3m", "property": "magnetic ordering temperature, exchange couplings and magnons", "method": {"name": "r²SCAN linear response, with a classical Monte Carlo", "program": "The DFT code and UppASD 6.0.2", "known_error": "Our tests had too few crystals with such spins to give its error, but a weak ferromagnet's temperature can be over ten times too high."}, "notes": ["These values belong to the calculated collinear order, which may well not be the real one, and another order would have others.", "The spins are turned slightly, with all the electrons free to relax, and the energy is mapped on E = −Σ J e·e over pairs of unit vectors, so a positive J favours parallel spins.", "The response is on a k-mesh of 256 points, with 132 empty bands and a smearing of 0.1 eV.", "The Curie–Weiss temperature is much rougher than an ordering temperature, and can have the wrong sign where couplings compete.", "The remaining notes are on the crystal's structure and ground state.", "A partly filled 5f shell has several states in r²SCAN, and a calculation can end in one that is up to 0.1 eV per atom above the lowest, with another gap and another ranking of the magnetic orders. In our tests, r²SCAN's volumes for metals with moments on plutonium ran from 6% too small to 10% too large. In our tests, r²SCAN put plutonium's dihalides, Pu₂Cl₅ and Pu₂Br₅ 50 to 150 meV per atom below mixtures of the metal and the trihalide. That is doubtful, since a study of the phase diagram of Pu and PuCl₃ found no lower chloride (Los Alamos report LADC-5728).", "The ground state's moments on plutonium are the spins alone, without the orbital moments that spin–orbit coupling brings. The real moments on plutonium, and their order, may be quite different, and in many such metals they vanish.", "Without a U, r²SCAN+rVV10 can turn an insulating oxide or halide with moments into a metal.", "r²SCAN+rVV10 can give a metal moments that are too large, or that the real one lacks, and can choose the wrong order."], "caution": "Some of these results are doubtful; see the notes after them.", "structure": {"cell": {"a": 7.257}, "sites": [["K", "1a", 0, 0, 0], ["Pu", "3c", 0, 0.5, 0.5], ["Br", "8g", 0.2558, 0.2558, 0.2558]], "relaxed_in": "r²SCAN+rVV10", "starting_structure": "a calculated one from the Alexandria database"}, "values": {"curie_temperature_K": null}, "ground_state": {"method": "r²SCAN+rVV10", "program": "dft", "energy_above_hull_meV_per_atom": 0, "magnetic_order": "ferromagnetic"}, "notes_on_the_results": {"notes": ["Because of the f moments of Pu, none of the figures below is given as a value.", "An oxide or a halide without a gap is often a false metal, whose couplings can be far from the real crystal's.", "In this calculation it is a metal. Its spins are Pu 5.68 μB, with what they induce around them. Spin–orbit coupling is left out, and the functional describes the f moments of Pu badly, so what follows may be far from the truth.", "The chief couplings in meV, each with the first atom's number of such neighbours: Pu–Pu +2.50 (4 at 5.13 Å), +1.36 (4 at 5.13 Å), +0.26 (2 at 7.26 Å), +0.10 (4 at 7.26 Å), +0.02 (12 at 10.26 Å).", "All of one atom's couplings add up to: Pu +16.6 meV. The model fades them out between 7 and 14 Å, and each sum is of the faded ones, though the chief couplings are given whole. Pairs that the crystal's symmetry relates have different couplings in this order, which no Heisenberg model on a rigid lattice would give. The couplings are therefore averaged for all but the magnons, and then add up to: Pu +16.6 meV.", "In the model this order is stable against every small turn, so no spiral, canting or other order lies lower.", "In a classical Monte Carlo (UppASD) it orders at 48 K, against 64 K in mean field. The Curie–Weiss temperature is +64 K.", "Magnons, by UppASD's linear spin-wave theory without anisotropy: their band is 8.4 meV wide, and the stiffness D of ħω = Dq² is 27 meV Å², the geometric mean of three principal values that run from 21 to 32. That is an exchange stiffness A of 0.49 pJ/m. The higher magnons would be broadened by the electrons' spin flips.", "The remaining notes are on the crystal's structure and ground state.", "The crystal's relaxation began in space group R-3m with 12 atoms in the primitive cell, and ended within 0.03 Å of the higher symmetry of space group Pm-3m.", "The crystal's strongest bonds, judged by their lengths, formed layers before its relaxation, and now form a three-dimensional network.", "The ground state's Fermi level lies less than 0.1 eV below a gap of about 0.6 eV, with 1 hole between them for every 12 atoms. DFT can miss strong correlation in the 5f bands of plutonium, so the real states at the Fermi level may be quite different."]}, "run_times": {"this_property": ["r²SCAN single point (12 atoms, 54 k-points, spin-polarised, light settings): 83 s on 4 vCPUs (Intel Xeon).", "r²SCAN single point with exchange couplings (12 atoms, 256 k-points, spin-polarised): 8.7 min on 16 vCPUs (AMD EPYC).", "UppASD, classical Heisenberg Monte Carlo temperature scan with the model's ground state and spin waves (3 spins and 147 couplings per cell, supercells of some thousands of spins): 22 s on 16 vCPUs (AMD EPYC).", "Together these used 2.5 vCPU-hours."]}}